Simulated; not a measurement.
{"formula": "Ni3CoTe8", "space_group": "C2/m", "property": "optical response and colour of a metal", "method": {"name": "r²SCAN+rVV10", "program": "dft", "known_error": "In our tests on 21 metals, its reflectance near 633 nm missed the measured one by 4 percentage points in the median, but by 19 to 28 in copper, TiN and AuAl₂, and in an earlier test by 38 in VN."}, "notes": ["The spectrum is that of independent particles, without local fields or spin–orbit coupling. The free electrons' damping isn't calculated, but taken as 0.1 eV. The transitions between bands are smeared by 0.1 eV, and their lifetimes, which would smooth peaks and dips, are left out.", "A reflectance is a flat surface's at normal incidence, and the colour is that of its mirror reflection in daylight. They and ε are means over polarisations. The film is free-standing and has that mean ε, and the sunlight is AM1.5G. The sphere is far smaller than the wavelength, and a value for a range is a mean over photon energy.", "Local fields would change ε most for light polarised perpendicular to its layers.", "The lowest plasmon is taken as the first energy at which ε₁ rises through zero with an ε₂ under 2, or under 5 if that zero is sharp. The strongest peak of energy loss can lie far higher. Over 8 eV ε₁ often grazes zero, so the plasmon can be many eV wide, and another zero could have counted. Its energy hasn't been tested against measurement."], "values": {"unscreened_plasma_energy_of_free_electrons_eV": 3.67, "least_unscreened_plasma_energy_over_polarisations_eV": 3.17, "polarisation_of_plasmon_and_onset": "in the direction in which the crystal conducts best", "lowest_plasmon_eV": 18.46, "interband_onset_eV": null, "reflectance_percent": {"450 nm": 55, "550 nm": 61, "633 nm": 63, "650 nm": 63}, "permittivity_at_633_nm": {"ε1": -7.6, "ε2": 23}, "interband_ε2": {"0.5 eV": 52, "0.75 eV": 41, "1 eV": 33, "1.25 eV": 33, "1.5 eV": 29, "2 eV": 22, "3 eV": 9.6, "5 eV": 6.0}, "plasmonic_quality_−ε1/ε2_at_633_nm": 0.33, "colour_CIELAB": {"L*": 82, "a*": 0, "b*": 6, "C*": 6}, "sunlight_absorbed_by_an_opaque_piece_percent": 38, "daylight_through_a_10_nm_film_percent": 25, "width_of_hyperbolic_range_eV": 0.0, "absorption_of_a_small_sphere_in_water_um2_per_um3": {"400 to 700 nm": 19, "700 to 1350 nm": 4.5}, "mean_interband_ε2_from_800_to_2500_nm": 36}, "structure": {"cell": {"a": 10.674, "b": 7.676, "c": 8.502, "beta": 128.54}, "sites": [["Ni", "2a", 0, 0, 0], ["Ni", "4f", 0.25, 0.25, 0.5], ["Co", "2b", 0, 0.5, 0], ["Te", "4i", 0.0476, 0, 0.3341], ["Te", "4i", 0.4539, 0, 0.6692], ["Te", "8j", 0.2031, 0.2533, 0.1622]], "relaxed_in": "r²SCAN+rVV10", "starting_structure": "a guess, made by putting other elements into a known structure and scaling its cell"}, "ground_state": {"method": "r²SCAN+rVV10", "program": "dft", "energy_above_hull_meV_per_atom": 0, "magnetic_order": "none"}, "notes_on_the_results": {"notes": ["The free electrons' plasma energy is 3.67 eV (4.0 along b, 3.8 nearly perpendicular to the ab plane and 3.2 at 5° from a). The plasmon is given for light polarised in the direction in which the crystal conducts best. That polarisation's ε₁ first rises through zero at 4.55 eV, but with an ε₂ of 5.4 that is too damped to count as a plasmon. The lowest zero that is sharp, or has little loss, is the plasmon at 18.46 eV.", "For light polarised in the direction in which the crystal conducts best, the ε₂ of the transitions between bands is already over 1 at 0.3 eV, the lowest energy that is looked at, so no onset is given. A clear window, in which it stays under 1 just above the plasmon, is looked for only where the plasmon lies under 5 eV.", "At 633 nm, depending on the polarisation, the reflectance runs from 59 to 66%, a contrast of 7 points.", "The absorption of a small sphere of it in water has no strong, clear peak between 0.5 and 5 eV, but rises to 69 μm² per μm³ by 5 eV. The sphere's plasmon needs ε₁ near −3.5 and a small ε₂.", "From 4.55 eV to 6.78 eV, ε₁ is negative for one polarisation and positive for another, and that is the widest of several such stretches. But to count as hyperbolic it has to be larger in size than ε₂ in both, and no such range is 0.05 eV wide. Within that stretch it comes nearest at 6.51 eV, where ε is −0.69 + 4.2i along a and 1.0 + 6.2i along b."]}, "run_times": {"this_property": ["r²SCAN+rVV10 single point with independent-particle optics (12 atoms, 245 k-points, 198 bands, k·p interpolation between the k-points): 96 s on 16 vCPUs (Intel Xeon)."]}}